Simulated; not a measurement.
{"formula": "BaCa(O2)2", "space_group": "P-1", "property": "large polarons", "method": {"name": "r²SCAN, by Fröhlich's model and Feynman's solution of it, from the band masses, the Born charges and the vibrations at Γ", "program": "dft", "known_error": "In our tests on six simple semiconductors and halides, the electrons' coupling lay within 20% of the value that follows from measurements in five (listed by Devreese, arXiv:cond-mat/0004497) and was half of it in CuCl (whose measured phonon we took from memory), and holes, edges of d or f bands and compounds of Pb, Bi or Po weren't tested."}, "notes": ["Masses are in electron masses, at the polar phonons' energy from each band edge, and α is the Fröhlich coupling. The model leaves out short-range forces, which can trap a carrier whatever its α.", "Here k is in the reciprocal vectors of the cell that is given.", "The remaining notes are on the crystal's structure and ground state.", "The gap in r²SCAN is typically 20 to 30% too narrow, by our tests."], "values": {"electron_frohlich_coupling": 3.61, "electron_polaron_binding_meV": 167, "electron_polaron_mass_m_e": 1.8, "hole_frohlich_coupling": 5.28, "hole_polaron_binding_meV": 253, "hole_polaron_mass_m_e": null, "mean_longitudinal_polar_phonon_meV": 44}, "structure": {"cell": {"a": 3.963, "b": 4.114, "c": 5.643, "alpha": 88.51, "beta": 87.45, "gamma": 80.05}, "sites": [["Ba", "1a", 0, 0, 0], ["Ca", "1h", 0.5, 0.5, 0.5], ["O", "2i", 0.0641, 0.1594, 0.4968], ["O", "2i", 0.4251, 0.4318, 0.8997]], "relaxed_in": "r²SCAN", "starting_structure": "a calculated one from the Open Quantum Materials Database"}, "ground_state": {"method": "r²SCAN", "program": "dft", "energy_above_hull_meV_per_atom": 72, "magnetic_order": "none"}, "notes_on_the_results": {"notes": ["ε∞ is 3.33 and ε₀ is 13.8, and 1/ε∞ − 1/ε₀, as a mean over directions, is 0.227. The longitudinal polar modes that screen most lie between 23 and 55 meV.", "Electrons, at the zone-boundary point k = (0, 0.5, 0.5): the conductivity mass is 0.67, and α uses ⟨√m⟩² = 0.79. Summed over the polar modes, α is 3.61, and with a mean phonon of 44 meV the length √(ħ/2mω) is 10.5 Å. The polaron is bound by 167 meV, and its mass is 1.8. With the band's anisotropy, the coupling adds to the polaron's mass, to first order, as α = 4.43 would in a round band. By direction and band, the masses run from about 0.32 to 2.3 or more, so one mass stands for them only roughly.", "Holes, at the zone-boundary point k = (0, 0.5, 0.5): the conductivity mass is 1.4, and α uses ⟨√m⟩² = 1.7. Summed over the polar modes, α is 5.28, and with a mean phonon of 44 meV the length √(ħ/2mω) is 7.1 Å. The polaron is bound by 253 meV, and its mass is 11. With the band's anisotropy, the coupling adds to the polaron's mass, to first order, as α = 6.85 would in a round band. By direction and band, the masses run from about 0.76 to 14 or more, so one mass stands for them only roughly. The polaron's mass counts as no value, since at so strong a coupling it rises steeply with any error in α, and the carrier may trap itself. Another valley at the zone-boundary point k = (0.5, 0, 0.5), 0.06 eV further from the gap, is left out.", "Each band within 0.12 eV of an edge is calculated out to 0.4 Å⁻¹ from it, and interpolated smoothly between the calculated directions. The conductivity mass is from the carriers' mean squared speed in those bands, by Boltzmann's weights. Their kT is set to two fifths of the phonons' energy, so that a parabolic band's current would be carried at that energy.", "For the coupling and the range of masses, a band is taken as a parabola in each direction, which understates α and the polaron's mass where it flattens further out. Where it doesn't reach the phonons' energy, the parabola is fitted where it comes nearest to that, and is rough. In the coupling, a split-off band counts by its Boltzmann factor at 300 K, or is left out if it's over 0.04 eV away and flat in some direction. A polaron's mass is the conductivity mass times the factor that Feynman's whole solution gives for the ellipsoid that best fits its band."]}, "run_times": {"this_property": ["r²SCAN DFPT Γ-point phonons, permittivity and Born charges with their ground state (6 atoms, 100 k-points, further k-points of its own for the field's response): 18 s on 16 vCPUs (AMD EPYC).", "r²SCAN single point with band energies, 14 runs (6 atoms, 100 k-points): from 6 s to 22 s (both of those: bands at 45 k-points) on 4 vCPUs, summing to 2.8 min.", "Together these used 16 vCPU-minutes."]}}